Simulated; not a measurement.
{"subject": "A step of wet etching: the Si–Si bond of SiH₂(OH)–SiH₃, attacked in water by HF₂⁻ with NH₄⁺, with 3 further water molecules", "context": "The cluster is a free molecule that stands for one site of silicon, with no lattice to hold it. The etchant is met in buffered HF. Clusters and etchants are crossed systematically, so this needn't be a workable etch, and one step's rate isn't a film's etch rate.", "cluster_smiles": "O[SiH2:1][SiH3:2]", "etchant_smiles": "[F-:3].F.[NH4+]", "numbered_atoms": "1 is the centre, 2 leaves it, and 3 or an atom like it attacks. Protons on N, O, S and halogens are free to move, so the names are of the starting forms.", "total_charge": 0, "method": {"search": "A learned potential (OrbMol-v2), with a correction for the solvent that we fitted to DFT, searched at random for the complexes, intermediates and saddles, with protons passing directly or by way of the other molecules. It kept only paths on which the named etchant breaks the named bond, though a water may bind the centre too, and which leave the cluster's other bonds whole. So an attack by another of the molecules, on another bond or on a capping group may be faster. Most of that search ran on a quicker network that we taught to copy the potential, which then refined the lowest. All structures are closed shells, so no path by way of radicals, or of the solid's own electrons and holes, was searched.", "structures_and_vibrations": "B3LYP-D4 in PySCF, in a C-PCM continuum of water with SMD's radii (but at least 2 Å for metals), then converged the lowest candidates, followed each saddle downhill to both its ends by relaxations in short steps, and gave the vibrations, by differences of its forces. Its basis is def2-SVP on H to F, and def2-TZVP on heavier atoms without the main groups' f functions, with diffuse functions on N, chalcogens and halogens. Every structure, vibration and energy here is from DFT or beyond. ", "energies": "Final energies are single points by PySCF, in the def2-TZVPD basis with density fitting, in SMD's continuum of water at 25 °C, with SMD18's radii for Br and I and at least 2 Å for each metal. Elements past Kr have def2's scalar-relativistic core potentials, and there is no other relativity, no spin–orbit coupling and no counterpoise correction. The second continuum is C-PCM, with 1.2 times the van der Waals radii (1.32 Å for H, and at least 2.4 Å for metals) and no surface tensions. The values in a vacuum are on the same structures. There most ions with two or more negative charges don't bind their last electrons, which only the basis holds in. CCSD(T) is a composite estimate of its basis limit in a vacuum, with ωB97M-V's solvation energy added: Hartree–Fock in quadruple zeta, MP2's correlation extrapolated from triple and quadruple zeta (both by PySCF), and Psi4's DLPNO-CCSD(T) less its local MP2 in triple zeta, with its normal cut-offs, but for a tight one on pairs and looser ones on triples. The bases are jun-cc-pV(n+d)Z for H, B to F and Al to Cl, cc-pwCVnZ for the d block, and aug-cc-pwCVnZ less its highest diffuse shell for the heavier p block, with core potentials from Cu on. The d block's outer cores and the heavier p block's d shells are correlated, and other cores are frozen. On 14 small reactions of ours, the local approximation was 0.014 eV (0.6% of their mean size) from canonical CCSD(T) on average, and at most 0.04 eV (3%), and bound every complex a little too weakly.", "charges_and_bond_orders": "Charges, Wiberg's bond orders (both in intrinsic atomic orbitals) and frontier levels are ωB97M-V's in SMD. Atoms are numbered by their lines in that point's own structure, and angles are in degrees.", "free_energies": "A free energy adds to each method's energy the zero-point and thermal terms of a rigid rotor and harmonic oscillator, with Grimme's free-rotor entropy for soft modes, at 1 mol/L. Each state is the lowest arrangement that was found for it, with no symmetry number or entropy of conformers, so values are for one bond. Changes of conformer and of hydrogen bonds, the moves of protons away from an intermediate's centre or within the reactants' and products' complexes, and a metal's uptake of water are all taken to be fast.", "barriers_and_rates": "The barrier is the largest rise in free energy along the path, from the separate reactants, their complex, or any intermediate that is reached before that rise's top. B3LYP-D4, with estimated thermal terms, judges which minima off the path are so reached. But where such a minimum seemed deep enough to raise the barrier, and its way in lay within about 30 kJ/mol of that top, ωB97M-V at 25 °C settles it for all methods. Every method's barrier is along the path that is lowest by ωB97M-V, which needn't be its own lowest. Rates are Eyring's, with no tunnelling or recrossing. The continuum is that of pure water at 25 °C at every temperature, which is a rough stand-in for a hot or concentrated bath, and its own entropy is counted in the energy. Bringing molecules together costs a gas's entropy here, so a barrier from the separate reactants probably grows too fast with temperature, by roughly 15 kJ/mol in 100 K, and these rates give no reliable activation energy."}, "known_errors": "These calculations missed their check against measurements, in every method. On 31 measured rates of molecules in water, ωB97M-V's barriers are 13 kJ/mol (17%) off on average, which is over a hundredfold in rate. It orders 49 of 53 clearly different pairs of molecules' rates rightly, but its differences are about as far off as the measured ones are large. Against 19 etch rates of Si, Ge and their compounds, each taken as one site's barrier, it's 27 kJ/mol (30%) off, and orders only 16 of 21 clear pairs rightly, so it doesn't predict selectivities. Its 22 activation energies are 30 kJ/mol (51%) too low on average. No molecule tested an oxidation, fluoride's attack on Si, or any bond of Si or Ge but Si–O, and nothing tested HfO₂, ZrO₂, a low-k film or any III–V compound but AlN. For Si–Si and Si–H bonds, ωB97M-V's barriers are 4 kJ/mol (5%) off on average against five etch rates of silicon, in baths with no oxidant. In our own tests, three new searches in place of the one, with an earlier and less thorough way of following them up, moved 102 barriers by 4 kJ/mol (6%) on average, 13 of them by over 10, and by at most 26. Converging and vibrating the structures again in a triple-zeta basis on every atom moved 21 smaller cases' barriers by 1.2 kJ/mol (1.4%) on average, and by at most 4. The forces leave out the grid's response. Adding it, on a finer grid, moved 34 structures' free energies by 0.3 kJ/mol on average (0.4% of a typical barrier), and by at most 3.", "separate_reactants": {"about": "The zero of every level is the cluster alone at 1 mol/L, and the etchant together with its waters at 1 mol/L, each in the continuum. That leaves out the coming together of HF₂⁻ and NH₄⁺ from a dilute bath, whose free energy is +11 kJ/mol by ωB97M-V at 1 mol/L, from three waters round each.", "cluster": {"centre": "Si2", "centre's_charge": 0.87, "centre's_neighbours": [{"atoms": "Si2–Si3", "group": "SiH₃, which leaves", "length_ang": 2.346, "bond_order": 0.99, "charge": 0.37}, {"atoms": "Si2–O1", "group": "OH", "length_ang": 1.669, "bond_order": 0.75, "charge": -0.92, "hydrogen_bonds_accepted": 0, "angle_from_the_leaving_atom": 106}, {"atoms": "Si2–H5", "group": "H", "length_ang": 1.489, "bond_order": 0.91, "charge": -0.18, "angle_from_the_leaving_atom": 111}, {"atoms": "Si2–H6", "group": "H", "length_ang": 1.489, "bond_order": 0.9, "charge": -0.18, "angle_from_the_leaving_atom": 111}], "highest_filled_eV": -10.13, "lowest_empty_eV": 0.879}, "etchant_with_its_waters": {"molecules": "HF₂⁻ + NH₄⁺ + 3 H₂O", "highest_filled_eV": -11.541}}, "mechanism": "associative: the centre takes a new group, and the bond breaks afterwards", "lowest_path_found": [{"point": "the reactants' complex", "molecules": "Si₂H₆O + HF + F⁻ + NH₄⁺ + 3 H₂O", "free_energy_at_25_C_kJ_per_mol": {"ωB97M-V": 25.0, "PBE0-D3(BJ)": 13.7, "r²SCAN-D4": 11.5, "LC-ωPBE-D3(BJ)": 20.7, "CCSD(T)": 27.9, "ωB97M-V in C-PCM": 25.6}, "energy_without_thermal_terms_by_ωB97M-V_kJ_per_mol": -27.9, "centre": "Si2", "centre's_charge": 0.87, "centre's_neighbours": [{"atoms": "Si2–Si3", "group": "SiH₃, which leaves", "length_ang": 2.354, "bond_order": 0.96, "charge": 0.33}, {"atoms": "Si2–O1", "group": "OH", "length_ang": 1.659, "bond_order": 0.76, "charge": -0.92, "hydrogen_bonds_accepted": 1, "angle_from_the_leaving_atom": 112}, {"atoms": "Si2–H11", "group": "H", "length_ang": 1.486, "bond_order": 0.93, "charge": -0.16, "angle_from_the_leaving_atom": 109}, {"atoms": "Si2–H12", "group": "H", "length_ang": 1.489, "bond_order": 0.91, "charge": -0.17, "angle_from_the_leaving_atom": 110}], "imaginary_modes_counted_as_real_per_cm": ["5i"]}, {"point": "held point 1", "what": "No lower saddle was found for this part, in which Si2–F5 forms, H16 moves from F4 to O7 and H25 moves from O7 to O1. In its place this is the structure relaxed with Si2–F5 held apart, from which DFT falls to the bonded side when it's let go.", "force_left_on_that_bond_eV_per_ang": 0.06, "free_energy_at_25_C_kJ_per_mol": {"ωB97M-V": 72.7, "PBE0-D3(BJ)": 70.1, "r²SCAN-D4": 70.9, "LC-ωPBE-D3(BJ)": 70.0, "CCSD(T)": 76.4, "ωB97M-V in C-PCM": 79.5}, "energy_without_thermal_terms_by_ωB97M-V_kJ_per_mol": 24.6, "centre": "Si2", "centre's_charge": 0.85, "centre's_neighbours": [{"atoms": "Si2–Si3", "group": "SiH₃, which leaves", "length_ang": 2.352, "bond_order": 0.97, "charge": 0.34}, {"atoms": "Si2–O1", "group": "OH", "length_ang": 1.69, "bond_order": 0.7, "charge": -0.87, "hydrogen_bonds_accepted": 1, "angle_from_the_leaving_atom": 109}, {"atoms": "Si2–F5", "group": "F", "length_ang": 3.278, "bond_order": 0.04, "charge": -0.81, "hydrogen_bonds_accepted": 1, "angle_from_the_leaving_atom": 82}, {"atoms": "Si2–H11", "group": "H", "length_ang": 1.475, "bond_order": 0.93, "charge": -0.15, "angle_from_the_leaving_atom": 114}, {"atoms": "Si2–H12", "group": "H", "length_ang": 1.484, "bond_order": 0.92, "charge": -0.16, "angle_from_the_leaving_atom": 112}]}, {"point": "intermediate 1", "what": "an adduct", "molecules": "Si₂H₇OF + F⁻ + NH₄⁺ + 3 H₂O", "free_energy_at_25_C_kJ_per_mol": {"ωB97M-V": 15.9, "PBE0-D3(BJ)": 17.5, "r²SCAN-D4": 16.1, "LC-ωPBE-D3(BJ)": 15.8, "CCSD(T)": 22.3, "ωB97M-V in C-PCM": 18.4}, "energy_without_thermal_terms_by_ωB97M-V_kJ_per_mol": -43.5, "centre": "Si2", "centre's_charge": 0.91, "centre's_neighbours": [{"atoms": "Si2–Si3", "group": "SiH₃, which leaves", "length_ang": 2.353, "bond_order": 0.96, "charge": 0.32}, {"atoms": "Si2–O1", "group": "OH₂", "length_ang": 2.105, "bond_order": 0.3, "charge": -0.76, "hydrogen_bonds_accepted": 0, "angle_from_the_leaving_atom": 88}, {"atoms": "Si2–F4", "group": "F", "length_ang": 1.717, "bond_order": 0.47, "charge": -0.67, "hydrogen_bonds_accepted": 0, "angle_from_the_leaving_atom": 97}, {"atoms": "Si2–H11", "group": "H", "length_ang": 1.481, "bond_order": 0.91, "charge": -0.18, "angle_from_the_leaving_atom": 119}, {"atoms": "Si2–H12", "group": "H", "length_ang": 1.48, "bond_order": 0.91, "charge": -0.18, "angle_from_the_leaving_atom": 119}]}, {"point": "saddle 1", "what": "Between the two ends of its descents, Si2–F5 forms.", "unstable_mode_per_cm": "157i", "that_mode_mostly_changes": ["Si2–F5"], "free_energy_at_25_C_kJ_per_mol": {"ωB97M-V": 60.4, "PBE0-D3(BJ)": 70.8, "r²SCAN-D4": 63.2, "LC-ωPBE-D3(BJ)": 70.3, "CCSD(T)": 71.2, "ωB97M-V in C-PCM": 64.6}, "energy_without_thermal_terms_by_ωB97M-V_kJ_per_mol": -4.2, "centre": "Si2", "centre's_charge": 1.0, "centre's_neighbours": [{"atoms": "Si2–Si3", "group": "SiH₃, which leaves", "length_ang": 2.393, "bond_order": 0.88, "charge": 0.25}, {"atoms": "Si2–O1", "group": "OH₂", "length_ang": 2.189, "bond_order": 0.27, "charge": -0.73, "hydrogen_bonds_accepted": 0, "angle_from_the_leaving_atom": 86}, {"atoms": "Si2–F4", "group": "F", "length_ang": 1.698, "bond_order": 0.5, "charge": -0.65, "hydrogen_bonds_accepted": 0, "angle_from_the_leaving_atom": 100}, {"atoms": "Si2–F5", "group": "F", "length_ang": 2.165, "bond_order": 0.2, "charge": -0.67, "hydrogen_bonds_accepted": 2, "angle_from_the_leaving_atom": 171}, {"atoms": "Si2–H11", "group": "H", "length_ang": 1.488, "bond_order": 0.82, "charge": -0.24, "angle_from_the_leaving_atom": 100}, {"atoms": "Si2–H12", "group": "H", "length_ang": 1.484, "bond_order": 0.84, "charge": -0.22, "angle_from_the_leaving_atom": 101}]}, {"point": "intermediate 2", "what": "an adduct", "molecules": "Si₂H₇OF₂⁻ + NH₄⁺ + 3 H₂O", "free_energy_at_25_C_kJ_per_mol": {"ωB97M-V": 42.2, "PBE0-D3(BJ)": 55.8, "r²SCAN-D4": 44.2, "LC-ωPBE-D3(BJ)": 56.1, "CCSD(T)": 48.0, "ωB97M-V in C-PCM": 44.7}, "energy_without_thermal_terms_by_ωB97M-V_kJ_per_mol": -21.1, "centre": "Si2", "centre's_charge": 1.02, "centre's_neighbours": [{"atoms": "Si2–Si3", "group": "SiH₃, which leaves", "length_ang": 2.403, "bond_order": 0.86, "charge": 0.23}, {"atoms": "Si2–O1", "group": "OH₂", "length_ang": 2.089, "bond_order": 0.29, "charge": -0.72, "hydrogen_bonds_accepted": 0, "angle_from_the_leaving_atom": 90}, {"atoms": "Si2–F4", "group": "F", "length_ang": 1.728, "bond_order": 0.45, "charge": -0.66, "hydrogen_bonds_accepted": 0, "angle_from_the_leaving_atom": 93}, {"atoms": "Si2–F5", "group": "F", "length_ang": 1.834, "bond_order": 0.37, "charge": -0.6, "hydrogen_bonds_accepted": 2, "angle_from_the_leaving_atom": 174}, {"atoms": "Si2–H11", "group": "H", "length_ang": 1.518, "bond_order": 0.8, "charge": -0.28, "angle_from_the_leaving_atom": 93}, {"atoms": "Si2–H12", "group": "H", "length_ang": 1.519, "bond_order": 0.81, "charge": -0.27, "angle_from_the_leaving_atom": 95}]}, {"point": "saddle 2", "what": "Between the two ends of its descents, Si2–Si3 breaks.", "unstable_mode_per_cm": "110i", "that_mode_mostly_changes": ["Si2–Si3"], "free_energy_at_25_C_kJ_per_mol": {"ωB97M-V": 68.6, "PBE0-D3(BJ)": 78.1, "r²SCAN-D4": 70.8, "LC-ωPBE-D3(BJ)": 90.4, "CCSD(T)": 80.1, "ωB97M-V in C-PCM": 71.8}, "energy_without_thermal_terms_by_ωB97M-V_kJ_per_mol": 4.3, "centre": "Si2", "centre's_charge": 1.33, "centre's_neighbours": [{"atoms": "Si2–Si3", "group": "SiH₃, which leaves", "length_ang": 2.98, "bond_order": 0.33, "charge": -0.18}, {"atoms": "Si2–O1", "group": "OH₂", "length_ang": 2.05, "bond_order": 0.33, "charge": -0.71, "hydrogen_bonds_accepted": 0, "angle_from_the_leaving_atom": 88}, {"atoms": "Si2–F4", "group": "F", "length_ang": 1.711, "bond_order": 0.48, "charge": -0.61, "hydrogen_bonds_accepted": 1, "angle_from_the_leaving_atom": 89}, {"atoms": "Si2–F5", "group": "F", "length_ang": 1.67, "bond_order": 0.53, "charge": -0.64, "hydrogen_bonds_accepted": 0, "angle_from_the_leaving_atom": 167}, {"atoms": "Si2–H11", "group": "H", "length_ang": 1.467, "bond_order": 0.83, "charge": -0.24, "angle_from_the_leaving_atom": 92}, {"atoms": "Si2–H12", "group": "H", "length_ang": 1.476, "bond_order": 0.81, "charge": -0.22, "angle_from_the_leaving_atom": 66}]}, {"point": "intermediate 3", "what": "an intermediate with the bond broken and a new group on the centre", "molecules": "SiH₄OF₂ + SiH₃⁻ + NH₄⁺ + 3 H₂O", "free_energy_at_25_C_kJ_per_mol": {"ωB97M-V": 42.1, "PBE0-D3(BJ)": 53.4, "r²SCAN-D4": 47.2, "LC-ωPBE-D3(BJ)": 66.5, "CCSD(T)": 49.1, "ωB97M-V in C-PCM": 44.7}, "energy_without_thermal_terms_by_ωB97M-V_kJ_per_mol": -14.1, "centre": "Si2", "centre's_charge": 1.45, "centre's_neighbours": [{"atoms": "Si2–Si3", "group": "SiH₃, which leaves", "length_ang": 4.494, "bond_order": 0, "charge": -0.23}, {"atoms": "Si2–O1", "group": "OH₂", "length_ang": 1.901, "bond_order": 0.43, "charge": -0.73, "hydrogen_bonds_accepted": 0, "angle_from_the_leaving_atom": 38}, {"atoms": "Si2–F4", "group": "F", "length_ang": 1.702, "bond_order": 0.5, "charge": -0.66, "hydrogen_bonds_accepted": 0, "angle_from_the_leaving_atom": 143}, {"atoms": "Si2–F5", "group": "F", "length_ang": 1.658, "bond_order": 0.56, "charge": -0.59, "hydrogen_bonds_accepted": 1, "angle_from_the_leaving_atom": 68}, {"atoms": "Si2–H11", "group": "H", "length_ang": 1.475, "bond_order": 0.86, "charge": -0.23, "angle_from_the_leaving_atom": 124}, {"atoms": "Si2–H12", "group": "H", "length_ang": 1.473, "bond_order": 0.86, "charge": -0.22, "angle_from_the_leaving_atom": 70}], "imaginary_modes_counted_as_real_per_cm": ["33i"]}, {"point": "saddle 3", "what": "Between the two ends of its descents, H25 moves from O1 to Si3.", "unstable_mode_per_cm": "794i", "that_mode_mostly_changes": ["Si3–H25", "O1–H25"], "free_energy_at_25_C_kJ_per_mol": {"ωB97M-V": 41.7, "PBE0-D3(BJ)": 50.8, "r²SCAN-D4": 41.3, "LC-ωPBE-D3(BJ)": 62.6, "CCSD(T)": 49.5, "ωB97M-V in C-PCM": 43.6}, "energy_without_thermal_terms_by_ωB97M-V_kJ_per_mol": -7.4, "note": "By ωB97M-V, with the thermal terms, it lies under a neighbouring minimum, and so is no barrier from that side.", "centre": "Si2", "centre's_charge": 1.44, "centre's_neighbours": [{"atoms": "Si2–Si3", "group": "SiH₃, which leaves", "length_ang": 4.332, "bond_order": 0, "charge": -0.08}, {"atoms": "Si2–O1", "group": "OH₂", "length_ang": 1.846, "bond_order": 0.48, "charge": -0.77, "hydrogen_bonds_accepted": 0, "angle_from_the_leaving_atom": 38}, {"atoms": "Si2–F4", "group": "F", "length_ang": 1.719, "bond_order": 0.48, "charge": -0.67, "hydrogen_bonds_accepted": 0, "angle_from_the_leaving_atom": 142}, {"atoms": "Si2–F5", "group": "F", "length_ang": 1.667, "bond_order": 0.55, "charge": -0.6, "hydrogen_bonds_accepted": 1, "angle_from_the_leaving_atom": 70}, {"atoms": "Si2–H11", "group": "H", "length_ang": 1.48, "bond_order": 0.86, "charge": -0.23, "angle_from_the_leaving_atom": 126}, {"atoms": "Si2–H12", "group": "H", "length_ang": 1.477, "bond_order": 0.86, "charge": -0.23, "angle_from_the_leaving_atom": 70}], "other_changing_bonds": [{"atoms": "O1–H25", "length_ang": 1.157, "bond_order": 0.47}, {"atoms": "Si3–H25", "length_ang": 1.94, "bond_order": 0.44}], "other_imaginary_modes_counted_as_real_per_cm": ["18i"]}, {"point": "the products' complex", "molecules": "SiH₃OF₂⁻ + SiH₄ + NH₄⁺ + 3 H₂O", "free_energy_at_25_C_kJ_per_mol": {"ωB97M-V": -112.4, "PBE0-D3(BJ)": -85.1, "r²SCAN-D4": -100.0, "LC-ωPBE-D3(BJ)": -94.7, "CCSD(T)": -108.5, "ωB97M-V in C-PCM": -108.8}, "energy_without_thermal_terms_by_ωB97M-V_kJ_per_mol": -168.5, "centre": "Si2", "centre's_charge": 1.43, "centre's_neighbours": [{"atoms": "Si2–Si3", "group": "SiH₄, which leaves", "length_ang": 5.39, "bond_order": 0, "charge": 0.58}, {"atoms": "Si2–O1", "group": "OH", "length_ang": 1.693, "bond_order": 0.68, "charge": -0.89, "hydrogen_bonds_accepted": 1}, {"atoms": "Si2–F4", "group": "F", "length_ang": 1.756, "bond_order": 0.44, "charge": -0.64, "hydrogen_bonds_accepted": 1}, {"atoms": "Si2–F5", "group": "F", "length_ang": 1.78, "bond_order": 0.43, "charge": -0.65, "hydrogen_bonds_accepted": 1}, {"atoms": "Si2–H11", "group": "H", "length_ang": 1.481, "bond_order": 0.86, "charge": -0.23}, {"atoms": "Si2–H12", "group": "H", "length_ang": 1.483, "bond_order": 0.85, "charge": -0.25}]}], "barrier": {"at_25_C_kJ_per_mol": {"ωB97M-V": 72.7, "PBE0-D3(BJ)": 78.1, "r²SCAN-D4": 70.9, "LC-ωPBE-D3(BJ)": 90.4, "CCSD(T)": 80.1, "ωB97M-V in C-PCM": 79.5}, "range_over_the_methods_kJ_per_mol": 19.5, "that_range_as_percent_of_ωB97M-V's_barrier": 27, "by_ωB97M-V_it_runs": "from the separate reactants to held point 1", "its_parts_by_ωB97M-V_kJ_per_mol": {"energy_in_a_vacuum": 45.7, "the_continuum": -21.1, "zero_point_energy": 1.4, "thermal_enthalpy": 1.8, "minus_T_times_entropy": 44.9}, "the_same_rise_by_the_structures'_B3LYP-D4_kJ_per_mol": 71.2}, "rates": [{"celsius": 25, "barrier_by_ωB97M-V_kJ_per_mol": 72.7, "log10_of_the_rate_per_second_with_1_mol_per_L_of_etchant_with_its_parts_together": {"ωB97M-V": 0.1, "PBE0-D3(BJ)": -0.9, "r²SCAN-D4": 0.4, "LC-ωPBE-D3(BJ)": -3.0, "CCSD(T)": -1.2, "ωB97M-V in C-PCM": -1.1}}, {"celsius": 80, "barrier_by_ωB97M-V_kJ_per_mol": 81.7, "log10_of_the_rate_per_second_with_1_mol_per_L_of_etchant_with_its_parts_together": {"ωB97M-V": 0.8, "PBE0-D3(BJ)": -0.1, "r²SCAN-D4": 1.0, "LC-ωPBE-D3(BJ)": -1.9, "CCSD(T)": -0.4, "ωB97M-V in C-PCM": -0.2}}], "another_path": {"mechanism": "associative: the centre takes a new group, and the bond breaks afterwards", "points": ["the reactants' complex", {"point": "saddle 4", "what": "Between the two ends of its descents, Si2–F5 forms.", "unstable_mode_per_cm": "95i", "that_mode_mostly_changes": ["Si2–F5"], "free_energy_at_25_C_kJ_per_mol": {"ωB97M-V": 53.7, "PBE0-D3(BJ)": 54.8, "r²SCAN-D4": 47.3, "LC-ωPBE-D3(BJ)": 58.4, "CCSD(T)": 60.4, "ωB97M-V in C-PCM": 54.6}, "energy_without_thermal_terms_by_ωB97M-V_kJ_per_mol": -11.9, "centre": "Si2", "centre's_charge": 0.88, "centre's_neighbours": [{"atoms": "Si2–Si3", "group": "SiH₃, which leaves", "length_ang": 2.344, "bond_order": 0.96, "charge": 0.35}, {"atoms": "Si2–O1", "group": "OH", "length_ang": 1.701, "bond_order": 0.69, "charge": -0.87, "hydrogen_bonds_accepted": 1, "angle_from_the_leaving_atom": 117}, {"atoms": "Si2–F5", "group": "F", "length_ang": 2.21, "bond_order": 0.17, "charge": -0.66, "hydrogen_bonds_accepted": 2, "angle_from_the_leaving_atom": 76}, {"atoms": "Si2–H11", "group": "H", "length_ang": 1.482, "bond_order": 0.9, "charge": -0.18, "angle_from_the_leaving_atom": 118}, {"atoms": "Si2–H12", "group": "H", "length_ang": 1.515, "bond_order": 0.85, "charge": -0.24, "angle_from_the_leaving_atom": 104}]}, {"point": "intermediate 4", "what": "an adduct", "molecules": "Si₂H₆OF⁻ + HF + NH₄⁺ + 3 H₂O", "free_energy_at_25_C_kJ_per_mol": {"ωB97M-V": 33.7, "PBE0-D3(BJ)": 36.7, "r²SCAN-D4": 37.4, "LC-ωPBE-D3(BJ)": 34.1, "CCSD(T)": 39.1, "ωB97M-V in C-PCM": 34.4}, "energy_without_thermal_terms_by_ωB97M-V_kJ_per_mol": -20.1, "centre": "Si2", "centre's_charge": 0.89, "centre's_neighbours": [{"atoms": "Si2–Si3", "group": "SiH₃, which leaves", "length_ang": 2.357, "bond_order": 0.95, "charge": 0.31}, {"atoms": "Si2–O1", "group": "OH", "length_ang": 1.881, "bond_order": 0.45, "charge": -0.82, "hydrogen_bonds_accepted": 2, "angle_from_the_leaving_atom": 94}, {"atoms": "Si2–F4", "group": "F", "length_ang": 1.819, "bond_order": 0.38, "charge": -0.65, "hydrogen_bonds_accepted": 1, "angle_from_the_leaving_atom": 88}, {"atoms": "Si2–H11", "group": "H", "length_ang": 1.486, "bond_order": 0.91, "charge": -0.18, "angle_from_the_leaving_atom": 119}, {"atoms": "Si2–H12", "group": "H", "length_ang": 1.483, "bond_order": 0.9, "charge": -0.19, "angle_from_the_leaving_atom": 122}]}, {"point": "saddle 5", "what": "Between the two ends of its descents, Si2–Si3 breaks and H10 moves from O1 to Si3.", "unstable_mode_per_cm": "86i", "that_mode_mostly_changes": ["Si2–Si3", "Si3–H10"], "free_energy_at_25_C_kJ_per_mol": {"ωB97M-V": 76.8, "PBE0-D3(BJ)": 83.4, "r²SCAN-D4": 82.5, "LC-ωPBE-D3(BJ)": 99.5, "CCSD(T)": 80.8, "ωB97M-V in C-PCM": 77.9}, "energy_without_thermal_terms_by_ωB97M-V_kJ_per_mol": 29.9, "centre": "Si2", "centre's_charge": 1.39, "centre's_neighbours": [{"atoms": "Si2–Si3", "group": "SiH₃, which leaves", "length_ang": 3.404, "bond_order": 0.16, "charge": -0.28}, {"atoms": "Si2–O1", "group": "OH", "length_ang": 1.653, "bond_order": 0.72, "charge": -0.91, "hydrogen_bonds_accepted": 1, "angle_from_the_leaving_atom": 73}, {"atoms": "Si2–F5", "group": "F", "length_ang": 1.645, "bond_order": 0.58, "charge": -0.59, "hydrogen_bonds_accepted": 1, "angle_from_the_leaving_atom": 174}, {"atoms": "Si2–H11", "group": "H", "length_ang": 1.472, "bond_order": 0.87, "charge": -0.2, "angle_from_the_leaving_atom": 78}, {"atoms": "Si2–H12", "group": "H", "length_ang": 1.473, "bond_order": 0.88, "charge": -0.19, "angle_from_the_leaving_atom": 79}], "other_changing_bonds": [{"atoms": "Si3–H10", "length_ang": 2.462, "bond_order": 0.1}]}, "the products' complex"], "barrier_at_25_C_kJ_per_mol": {"ωB97M-V": 76.8, "PBE0-D3(BJ)": 83.4, "r²SCAN-D4": 82.5, "LC-ωPBE-D3(BJ)": 99.5, "CCSD(T)": 80.8, "ωB97M-V in C-PCM": 77.9}}, "a_third_path": {"mechanism": "associative: the centre takes a new group, and the bond breaks afterwards", "points": ["the reactants' complex", "saddle 4", "intermediate 4", {"point": "saddle 6", "what": "Between the two ends of its descents, Si2–Si3 breaks.", "unstable_mode_per_cm": "84i", "that_mode_mostly_changes": ["Si2–Si3"], "free_energy_at_25_C_kJ_per_mol": {"ωB97M-V": 77.0, "PBE0-D3(BJ)": 80.4, "r²SCAN-D4": 79.5, "LC-ωPBE-D3(BJ)": 95.0, "CCSD(T)": 83.1, "ωB97M-V in C-PCM": 78.9}, "energy_without_thermal_terms_by_ωB97M-V_kJ_per_mol": 27.4, "centre": "Si2", "centre's_charge": 1.34, "centre's_neighbours": [{"atoms": "Si2–Si3", "group": "SiH₃, which leaves", "length_ang": 3.133, "bond_order": 0.26, "charge": -0.23}, {"atoms": "Si2–O1", "group": "OH", "length_ang": 1.657, "bond_order": 0.71, "charge": -0.86, "hydrogen_bonds_accepted": 1, "angle_from_the_leaving_atom": 91}, {"atoms": "Si2–F5", "group": "F", "length_ang": 1.657, "bond_order": 0.55, "charge": -0.62, "hydrogen_bonds_accepted": 0, "angle_from_the_leaving_atom": 166}, {"atoms": "Si2–H11", "group": "H", "length_ang": 1.469, "bond_order": 0.88, "charge": -0.17, "angle_from_the_leaving_atom": 66}, {"atoms": "Si2–H12", "group": "H", "length_ang": 1.469, "bond_order": 0.87, "charge": -0.2, "angle_from_the_leaving_atom": 80}]}, {"point": "intermediate 5", "what": "an intermediate with the bond broken and a new group on the centre", "molecules": "SiH₃OF + SiH₃⁻ + HF + NH₄⁺ + 3 H₂O", "free_energy_at_25_C_kJ_per_mol": {"ωB97M-V": 57.5, "PBE0-D3(BJ)": 58.2, "r²SCAN-D4": 53.3, "LC-ωPBE-D3(BJ)": 77.8, "CCSD(T)": 62.4, "ωB97M-V in C-PCM": 57.5}, "energy_without_thermal_terms_by_ωB97M-V_kJ_per_mol": 13.4, "centre": "Si2", "centre's_charge": 1.42, "centre's_neighbours": [{"atoms": "Si2–Si3", "group": "SiH₃, which leaves", "length_ang": 4.145, "bond_order": 0, "charge": -0.18}, {"atoms": "Si2–O1", "group": "OH", "length_ang": 1.624, "bond_order": 0.83, "charge": -0.92, "hydrogen_bonds_accepted": 1, "angle_from_the_leaving_atom": 43}, {"atoms": "Si2–F5", "group": "F", "length_ang": 1.642, "bond_order": 0.58, "charge": -0.59, "hydrogen_bonds_accepted": 1, "angle_from_the_leaving_atom": 105}, {"atoms": "Si2–H11", "group": "H", "length_ang": 1.475, "bond_order": 0.89, "charge": -0.19, "angle_from_the_leaving_atom": 73}, {"atoms": "Si2–H12", "group": "H", "length_ang": 1.473, "bond_order": 0.89, "charge": -0.19, "angle_from_the_leaving_atom": 146}]}, {"point": "saddle 7", "what": "Between the two ends of its descents, H10 moves from O1 to Si3, H16 moves from F4 to O9 and H26 moves from O9 to O1.", "unstable_mode_per_cm": "227i", "that_mode_mostly_changes": ["Si3–H10", "O1–H10"], "free_energy_at_25_C_kJ_per_mol": {"ωB97M-V": 54.3, "PBE0-D3(BJ)": 53.6, "r²SCAN-D4": 46.8, "LC-ωPBE-D3(BJ)": 73.3, "CCSD(T)": 59.9, "ωB97M-V in C-PCM": 54.6}, "energy_without_thermal_terms_by_ωB97M-V_kJ_per_mol": 16.0, "note": "By ωB97M-V, with the thermal terms, it lies under a neighbouring minimum, and so is no barrier from that side.", "centre": "Si2", "centre's_charge": 1.42, "centre's_neighbours": [{"atoms": "Si2–Si3", "group": "SiH₃, which leaves", "length_ang": 4.135, "bond_order": 0, "charge": -0.13}, {"atoms": "Si2–O1", "group": "OH", "length_ang": 1.619, "bond_order": 0.85, "charge": -0.93, "hydrogen_bonds_accepted": 1, "angle_from_the_leaving_atom": 41}, {"atoms": "Si2–F5", "group": "F", "length_ang": 1.644, "bond_order": 0.58, "charge": -0.59, "hydrogen_bonds_accepted": 1, "angle_from_the_leaving_atom": 106}, {"atoms": "Si2–H11", "group": "H", "length_ang": 1.477, "bond_order": 0.88, "charge": -0.2, "angle_from_the_leaving_atom": 74}, {"atoms": "Si2–H12", "group": "H", "length_ang": 1.475, "bond_order": 0.89, "charge": -0.19, "angle_from_the_leaving_atom": 145}], "other_changing_bonds": [{"atoms": "O1–H10", "length_ang": 1.116, "bond_order": 0.52}, {"atoms": "Si3–H10", "length_ang": 1.995, "bond_order": 0.38}, {"atoms": "F4–H16", "length_ang": 1.06, "bond_order": 0.49}, {"atoms": "O9–H16", "length_ang": 1.317, "bond_order": 0.33}], "other_imaginary_modes_counted_as_real_per_cm": ["2i"]}, "the products' complex"], "barrier_at_25_C_kJ_per_mol": {"ωB97M-V": 77.0, "PBE0-D3(BJ)": 80.4, "r²SCAN-D4": 79.5, "LC-ωPBE-D3(BJ)": 95.0, "CCSD(T)": 83.1, "ωB97M-V in C-PCM": 78.9}}, "net_reaction": {"about": "That bond's reaction with the neutral reagent, between separate molecules in the continuum with no explicit water, each at 1 mol/L but for water, which is pure. Against eight measured equilibria, ωB97M-V's net reactions are 28 kJ/mol (109%) too favourable for the four in which HF replaces a borate's OH, and 6 (47%) off on average for the rest. Against the NBS tables (Wagman et al., J. Phys. Chem. Ref. Data 11, Suppl. 2, 1982), ωB97M-V in SMD hydrates a lone HF 14 kJ/mol (43%) too weakly, and a water 4 kJ/mol (16%) too strongly, which by itself makes the side with HF too high.", "smiles": "F + O[SiH2][SiH3] >> O[SiH2]F + [SiH4]", "free_energy_at_25_C_kJ_per_mol": {"ωB97M-V": -153.3, "PBE0-D3(BJ)": -130.8, "r²SCAN-D4": -148.1, "LC-ωPBE-D3(BJ)": -138.0, "CCSD(T)": -148.4, "ωB97M-V in C-PCM": -154.7}, "energy_without_thermal_terms_by_ωB97M-V_kJ_per_mol": -148.9}, "other_saddles_or_held_points": {"about": "These are the structures' own B3LYP-D4 energies, with no thermal terms, above the reactants' complex. None is on the paths above.", "list": [{"between": ["intermediate 5", "intermediate 1"], "is_a_saddle": true, "energy_kJ_per_mol": 87.7, "changing_bonds_ang": ["O–H 1.41", "Si–Si 3.05", "F–H 1.01"]}]}, "starts_in_the_search": 8535, "doubts": ["Some of these results are doubtful; see the notes after them."], "series": ["Si–SiH₃, with H or OH on the centre, in which what changes is the number of OH groups on the centre", "MH₂(OH)–M′H₃, in which what changes is the elements M and M′", "SiH₂(OH) bound to a larger piece of Si or SiGe, in which what changes is the group that leaves", "SiH₂(OH) bound to a substituted Si, in which what changes is the group that leaves", "SiH₂(OH) bound to a dopant, in which what changes is the group that leaves", "SiH₂(OH)–SiH₃ with each etchant"], "structures_ang": {"the separate cluster": ["O 1.200 1.192 0.939", "Si -0.329 0.684 0.506", "Si -0.036 -1.177 -0.893", "H 1.281 1.957 1.530", "H -1.120 0.325 1.715", "H -1.060 1.772 -0.199", "H 0.677 -2.265 -0.173", "H -1.366 -1.682 -1.326", "H 0.752 -0.807 -2.098"], "the reactants' complex": ["O -0.150 -1.510 -1.168", "Si 0.334 -1.170 -2.718", "Si 1.492 0.876 -2.847", "F -0.275 0.833 3.687", "F -2.032 -0.204 -0.145", "N -1.824 -1.071 2.336", "O 0.963 1.343 1.740", "O -0.973 2.148 0.097", "O 1.657 -1.089 0.858", "H -0.927 -0.981 -0.779", "H 1.237 -2.276 -3.130", "H -0.836 -1.148 -3.639", "H 2.613 0.905 -1.870", "H 0.593 2.026 -2.555", "H 2.054 1.066 -4.213", "H 0.292 1.688 1.080", "H -1.301 -0.373 2.905", "H -1.305 -1.955 2.334", "H -2.746 -1.232 2.755", "H -1.934 -0.719 1.338", "H 0.311 1.087 2.806", "H 1.267 0.462 1.380", "H -1.418 1.267 -0.058", "H -0.677 2.447 -0.776", "H 2.543 -1.125 0.468", "H 1.040 -1.295 0.114"], "held point 1": ["O 1.575 1.429 1.722", "Si 0.439 1.773 0.520", "Si 1.513 1.782 -1.573", "F 0.335 -2.365 1.064", "F -2.233 2.130 -1.345", "N -2.161 -0.365 -1.476", "O 1.856 -1.140 2.433", "O -2.366 -1.660 1.171", "O 0.425 -1.750 -1.651", "H 2.365 1.987 1.800", "H -0.536 0.679 0.686", "H -0.191 3.083 0.820", "H 2.319 3.026 -1.713", "H 2.442 0.623 -1.664", "H 0.551 1.712 -2.701", "H 0.994 -1.821 1.679", "H -2.392 -0.773 -0.553", "H -2.832 -0.708 -2.168", "H -2.187 0.750 -1.427", "H -1.219 -0.711 -1.724", "H 1.622 -1.228 3.372", "H -1.418 -1.900 1.214", "H 0.481 -1.960 -0.697", "H -2.483 -1.002 1.873", "H 1.792 -0.168 2.222", "H 1.306 -1.422 -1.885"], "intermediate 1": ["O 0.341 -0.829 -1.521", "Si 1.692 0.760 -1.802", "Si 0.402 1.999 -0.274", "F 2.867 1.968 -2.129", "F 0.406 -1.941 0.775", "N 2.313 -0.772 2.063", "O -1.764 -1.195 1.994", "O -3.264 0.285 0.276", "O -2.232 -0.341 -2.165", "H 0.342 -1.272 -0.617", "H 2.656 -0.237 -1.281", "H 1.223 0.644 -3.201", "H 1.049 3.288 0.099", "H 0.164 1.236 0.981", "H -0.932 2.321 -0.853", "H -0.940 -1.518 1.532", "H 1.952 0.089 2.488", "H 1.523 -1.275 1.532", "H 2.691 -1.375 2.802", "H 3.070 -0.527 1.415", "H -2.232 -1.996 2.272", "H -2.719 -0.242 0.917", "H -2.638 -0.070 -1.301", "H -3.078 1.211 0.491", "H -0.609 -0.657 -1.768", "H -2.283 0.448 -2.726"], "saddle 1": ["O -1.160 -0.085 -0.931", "Si 0.306 -1.627 -0.414", "Si -1.522 -2.764 0.629", "F 1.556 -2.737 -0.121", "F 1.735 -0.334 -1.401", "N 1.684 2.003 -0.143", "O -0.315 0.349 3.092", "O -0.962 1.894 0.939", "O 0.188 0.864 -3.139", "H -1.177 0.652 -0.271", "H 0.662 -0.676 0.674", "H 0.081 -1.970 -1.840", "H -1.137 -3.956 1.455", "H -2.295 -1.887 1.566", "H -2.540 -3.284 -0.340", "H 0.228 -0.259 2.562", "H 2.369 2.064 0.618", "H 0.724 2.101 0.250", "H 1.863 2.760 -0.810", "H 1.765 1.065 -0.630", "H 0.308 0.758 3.714", "H -0.813 1.433 1.802", "H 0.892 0.383 -2.631", "H -1.628 2.580 1.099", "H -0.866 0.325 -1.779", "H 0.055 0.348 -3.949"], "intermediate 2": ["O 1.019 0.273 0.472", "Si 0.703 -0.658 -1.371", "Si 2.898 0.009 -2.085", "F 0.000 0.872 -1.757", "F -0.947 -1.060 -0.678", "N -2.491 1.141 -0.239", "O 0.629 -1.363 2.593", "O -0.379 2.634 0.957", "O -1.253 -2.856 1.282", "H 0.525 1.111 0.630", "H 1.236 -1.880 -0.646", "H 0.331 -1.321 -2.687", "H 3.594 -1.141 -2.762", "H 2.990 1.120 -3.096", "H 3.871 0.429 -1.019", "H 0.250 -0.908 3.360", "H -2.828 1.554 -1.115", "H -3.290 0.957 0.377", "H -1.975 0.257 -0.445", "H -1.827 1.797 0.222", "H -0.095 -1.943 2.250", "H -0.420 2.904 1.889", "H -1.206 -2.241 0.513", "H -0.037 3.409 0.483", "H 0.866 -0.306 1.266", "H -2.164 -2.790 1.605"], "saddle 2": ["O -1.298 0.675 -2.242", "Si 0.350 -0.446 -1.761", "Si -1.459 -2.185 -0.152", "F 1.671 -1.427 -1.293", "F 1.190 0.353 -2.962", "N 1.767 1.316 1.895", "O -0.949 0.612 1.598", "O -2.000 2.302 -0.284", "O 3.139 -0.942 0.950", "H -1.622 1.301 -1.522", "H 0.485 0.506 -0.653", "H -0.323 -1.498 -2.548", "H -2.181 -2.678 1.100", "H -2.631 -2.222 -1.120", "H -0.776 -3.482 -0.544", "H -1.455 0.367 2.388", "H 0.748 1.080 1.838", "H 1.961 2.132 1.304", "H 2.019 1.538 2.863", "H 2.332 0.497 1.558", "H -0.956 -0.202 1.017", "H -2.959 2.402 -0.179", "H 2.665 -1.149 0.115", "H -1.706 1.764 0.493", "H -2.069 0.167 -2.541", "H 4.057 -0.780 0.685"], "intermediate 3": ["O -0.517 -0.351 -1.729", "Si 1.166 0.018 -2.533", "Si -0.982 -3.134 -0.156", "F 2.657 0.374 -3.273", "F 1.906 -0.290 -1.082", "N 1.208 0.509 1.585", "O -1.469 -0.337 2.073", "O -1.615 1.421 -0.108", "O 0.598 3.061 0.432", "H -0.923 0.346 -1.121", "H 0.654 1.387 -2.733", "H 0.933 -1.170 -3.372", "H -1.593 -2.932 1.238", "H -1.895 -4.278 -0.576", "H 0.203 -3.976 0.302", "H -1.919 -0.292 2.931", "H 0.280 0.146 1.889", "H 1.105 1.507 1.314", "H 1.895 0.410 2.339", "H 1.521 -0.010 0.752", "H -1.572 -1.263 1.769", "H -1.687 0.880 0.709", "H 1.109 3.265 -0.369", "H -0.911 2.079 0.087", "H -0.662 -1.275 -1.269", "H 0.512 3.906 0.901"], "saddle 3": ["O -0.439 -0.453 -1.721", "Si 1.203 -0.081 -2.478", "Si -0.904 -3.126 -0.229", "F 2.722 0.268 -3.202", "F 1.948 -0.307 -1.003", "N 1.189 0.631 1.587", "O -1.444 -0.357 2.068", "O -1.664 1.366 -0.150", "O 0.409 3.167 0.496", "H -0.868 0.251 -1.153", "H 0.713 1.286 -2.763", "H 1.045 -1.303 -3.292", "H 0.291 -4.005 0.084", "H -1.452 -2.975 1.187", "H -1.873 -4.174 -0.737", "H -1.897 -0.311 2.924", "H 0.283 0.212 1.885", "H 1.025 1.624 1.326", "H 1.878 0.567 2.343", "H 1.535 0.136 0.751", "H -1.516 -1.289 1.782", "H -1.717 0.829 0.669", "H 0.935 3.478 -0.259", "H -1.008 2.067 0.055", "H -0.611 -1.465 -1.187", "H 0.218 3.964 1.016"], "the products' complex": ["O 1.574 -0.590 -0.829", "Si 0.695 -1.892 -1.459", "Si 1.180 1.103 2.995", "F 0.679 -1.093 -3.023", "F 0.697 -2.698 0.127", "N -0.178 1.668 -0.816", "O -2.069 0.666 1.016", "O -0.956 1.025 -3.499", "O -1.189 -1.796 1.849", "H -0.542 1.642 -1.791", "H 1.429 -3.042 -2.037", "H -0.785 -1.822 -1.407", "H 0.736 2.167 2.063", "H 0.040 0.664 3.835", "H 2.262 1.630 3.865", "H 1.696 -0.050 2.218", "H -0.922 1.359 -0.147", "H 0.143 2.611 -0.579", "H 0.609 0.991 -0.761", "H 1.836 -0.717 0.096", "H -0.472 -2.146 1.275", "H -2.938 0.508 0.617", "H -0.595 1.561 -4.222", "H -0.362 0.244 -3.440", "H -1.757 -0.225 1.312", "H -0.810 -1.768 2.740"], "saddle 4": ["O 0.196 -1.217 1.362", "Si -0.995 -2.169 0.608", "Si -0.397 -3.249 -1.385", "F 1.594 2.749 2.031", "F -0.873 -0.520 -0.858", "N 1.594 0.379 -1.162", "O -0.336 1.338 2.093", "O 0.936 3.115 -0.683", "O -1.567 1.899 -0.254", "H 0.581 -1.654 2.137", "H -2.373 -1.631 0.708", "H -1.047 -3.294 1.622", "H -0.234 -4.725 -1.221", "H -1.409 -3.047 -2.458", "H 0.906 -2.727 -1.883", "H 0.632 -0.052 -1.074", "H 1.496 1.412 -1.041", "H 2.207 0.004 -0.432", "H 2.000 0.171 -2.079", "H 0.767 2.114 2.079", "H -0.103 0.401 1.855", "H -0.896 1.639 1.332", "H -0.007 2.853 -0.597", "H 1.252 3.164 0.241", "H -1.418 0.957 -0.550", "H -2.507 2.091 -0.391"], "intermediate 4": ["O -0.347 2.521 0.920", "Si -0.492 1.859 -0.835", "Si 1.680 0.944 -0.838", "F -0.730 1.111 -2.476", "F -2.313 3.490 1.917", "N -0.604 -2.063 0.583", "O 1.996 -3.255 0.349", "O -0.167 0.159 2.321", "O -1.343 -1.495 -2.121", "H 0.401 3.117 1.078", "H -0.694 3.215 -1.406", "H -1.674 1.103 -0.352", "H 2.515 1.350 0.328", "H 1.631 -0.546 -0.839", "H 2.421 1.341 -2.070", "H -1.471 3.086 1.489", "H -0.482 -1.217 1.183", "H -0.924 -1.799 -0.376", "H 0.309 -2.559 0.508", "H -1.296 -2.686 1.012", "H 2.477 -2.594 -0.175", "H 2.031 -4.063 -0.189", "H -0.192 1.051 1.896", "H 0.718 0.092 2.711", "H -2.289 -1.613 -2.292", "H -1.163 -0.549 -2.326"], "saddle 5": ["O -0.550 0.405 -1.743", "Si 0.921 1.159 -1.682", "Si 1.401 -1.841 -3.216", "F 1.125 -1.488 1.571", "F 0.527 2.553 -0.904", "N -2.249 0.259 0.547", "O -1.524 -2.161 1.825", "O 1.386 0.727 2.497", "O -0.623 2.347 1.687", "H -0.368 -0.462 -2.202", "H 1.918 0.521 -0.807", "H 1.445 1.602 -2.984", "H 1.650 -3.197 -2.562", "H 2.865 -1.444 -3.396", "H 1.165 -2.347 -4.636", "H -0.853 3.107 2.243", "H -1.854 1.035 1.112", "H -2.075 -0.653 1.028", "H -3.254 0.401 0.407", "H -1.753 0.262 -0.367", "H -1.720 -2.955 1.304", "H 1.225 -0.550 1.965", "H 0.637 1.336 2.254", "H 1.401 0.696 3.467", "H -0.555 -2.033 1.740", "H -0.290 2.720 0.850"], "saddle 6": ["O -1.469 -0.061 -0.175", "Si -1.361 1.321 -1.085", "Si 0.672 -0.058 -3.029", "F -1.452 -2.439 -0.689", "F -2.539 2.260 -0.396", "N 1.698 -0.340 0.293", "O -1.252 0.146 2.405", "O 0.944 1.760 2.143", "O 0.612 -2.835 1.143", "H -1.448 0.022 0.835", "H -1.871 1.140 -2.451", "H -0.176 2.153 -0.837", "H 0.689 1.119 -3.996", "H -0.238 -0.981 -3.828", "H 2.007 -0.683 -3.431", "H -0.162 -2.846 0.544", "H 2.715 -0.410 0.191", "H 1.272 -0.163 -0.654", "H 1.323 -1.240 0.670", "H 1.470 0.439 0.941", "H -0.494 0.775 2.461", "H -1.463 -1.448 -0.533", "H 1.542 1.970 2.878", "H 0.744 2.613 1.725", "H -1.995 0.594 2.838", "H 0.233 -2.811 2.035"], "intermediate 5": ["O 2.016 -0.942 -0.078", "Si 2.592 -1.286 1.402", "Si -0.234 -2.860 -1.190", "F -0.136 1.892 -2.437", "F 1.731 -0.456 2.526", "N -2.261 0.423 -1.355", "O 0.350 1.961 1.790", "O -2.272 1.178 1.340", "O 1.464 1.653 -0.691", "H 1.236 -1.569 -0.469", "H 2.422 -2.707 1.758", "H 3.973 -0.792 1.540", "H 0.031 -3.656 -2.458", "H -0.696 -4.003 -0.301", "H -1.618 -2.338 -1.571", "H 0.576 1.785 -1.667", "H -2.029 -0.581 -1.419", "H -3.167 0.588 -1.804", "H -2.304 0.711 -0.345", "H -1.523 0.974 -1.837", "H 0.812 1.239 2.254", "H -1.367 1.508 1.548", "H 1.053 1.901 0.175", "H -2.864 1.921 1.537", "H 0.512 2.757 2.321", "H 1.702 0.697 -0.570"], "saddle 7": ["O 2.106 -1.002 -0.005", "Si 2.507 -1.311 1.534", "Si -0.083 -2.757 -1.348", "F -0.146 1.499 -2.479", "F 1.592 -0.381 2.535", "N -2.338 0.328 -1.203", "O 0.365 2.050 1.683", "O -2.312 1.409 1.378", "O 1.494 1.521 -0.758", "H 1.322 -1.637 -0.482", "H 2.206 -2.702 1.929", "H 3.896 -0.906 1.814", "H -0.171 -2.779 -2.863", "H -0.150 -4.248 -1.077", "H -1.539 -2.417 -1.047", "H 0.588 1.507 -1.714", "H -2.156 -0.685 -1.131", "H -3.235 0.477 -1.677", "H -2.368 0.748 -0.239", "H -1.572 0.772 -1.749", "H 0.783 1.318 2.174", "H -1.383 1.701 1.534", "H 1.082 1.841 0.084", "H -2.850 2.209 1.483", "H 0.594 2.855 2.174", "H 1.768 0.588 -0.549"]}, "notes_on_the_results": {"doubts": ["The highest point of the climb is held point 1, and no saddle, so the barrier is only a rough one."]}, "run_times": ["search by a learned potential (OrbMol-v2) plus a model of solvation (26 atoms): 599 s on 32 vCPUs (Intel Xeon).", "convergence of saddles, with the descents to their ends, by B3LYP-D4 in C-PCM water, in PySCF, 9 runs (26 atoms): 344 to 1,447 s each on 8 vCPUs (AMD EPYC).", "relaxation of the lowest candidates by B3LYP-D4 in C-PCM water, in PySCF, 7 runs (26 atoms): 296 to 598 s each on 8 vCPUs (AMD EPYC, Intel Xeon).", "vibrations by B3LYP-D4 in C-PCM water, in PySCF, 16 runs (17 to 26 atoms): 161 to 1,347 s each on 16 vCPUs (AMD EPYC, Intel Xeon).", "def2-TZVPD single points in PySCF, in four functionals in SMD water, and in ωB97M-V also in C-PCM and a vacuum, 21 runs (2 to 26 atoms): 11 to 1,421 s each on 4 vCPUs (AMD EPYC).", "search by a learned potential (OrbMol-v2) plus a model of solvation, 4 runs (2 to 9 atoms): 11 to 99 s each on 4 vCPUs (AMD EPYC).", "relaxation of the lowest candidates by B3LYP-D4 in C-PCM water, in PySCF, 5 runs (2 to 17 atoms): 12 to 150 s each on 4 vCPUs (AMD EPYC, Intel Xeon).", "vibrations by B3LYP-D4 in C-PCM water, in PySCF, 4 runs (2 to 9 atoms): 7 to 72 s each on 4 vCPUs (AMD EPYC).", "search by a learned potential (OrbMol-v2) plus a model of solvation (17 atoms): 483 s on 16 vCPUs (AMD EPYC)."]}